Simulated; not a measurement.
{"formula": "Na3Sr3GaAs4", "space_group": "P6_3mc", "property": "Bader charges", "method": {"name": "r²SCAN+rVV10, with Bader's analysis of the density", "program": "our DFT code", "known_error": "In our tests on over 100 crystals, our DFT code's and VASP's mean charges of an element differed by 0.01 e in the median, and by about 0.3 e at most, in perchlorates, where our DFT code's match a calculation with all the electrons."}, "notes": ["A Bader charge is not an oxidation state: in a salt it's usually smaller, and in an alloy it also counts how the atoms share the space.", "Our own script averages the atoms' charges, and gives any maximum of the density on a bond between two like atoms of a non-metal or metalloid to those atoms."], "caution": "The crystal's structure or ground state is in some doubt; see the notes after the results.", "structure": {"cell": {"a": 9.558, "c": 7.522}, "sites": [["Na", "6c", 0.1354, 0.8646, 0], ["Sr", "6c", 0.4782, 0.5218, 0.3306], ["Ga", "2b", "1/3", "2/3", 0.7042], ["As", "2b", "1/3", "2/3", 0.0473], ["As", "6c", 0.1887, 0.8113, 0.6098]], "relaxed_in": "r²SCAN+rVV10", "starting_structure": "a measured one from the Crystallography Open Database"}, "values": {"mean_charges_e": {"Na": 0.81, "Sr": 1.39, "Ga": 0.5, "As": -1.77}, "mean_basin_volumes_Å3": {"Na": 11.4, "Sr": 20.4, "Ga": 16.1, "As": 46.2}}, "ground_state": {"method": "r²SCAN+rVV10", "program": "our DFT code", "energy_above_hull_meV_per_atom": 0, "magnetic_order": "none"}, "notes_on_the_results": {"notes": ["The remaining notes are on the crystal's structure and ground state.", "At its size, the gap in r²SCAN+rVV10 is typically 20 to 40% too narrow, by our tests, and can be under half the real one."]}, "run_times": {"this_property": ["Our DFT code, r²SCAN+rVV10 single point with Bader charges (22 atoms, 80 k-points): 68 s on 4 vCPUs (AMD EPYC)."]}}